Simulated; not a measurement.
{"formula": "InAl3As4", "space_group": "P-43m", "property": "core-level binding energy in X-ray photoemission", "of": {"line": "In 3d5/2"}, "method": {"name": "HSE06 without the valence electrons' spin–orbit coupling, with a core electron taken out of one atom in a supercell of 32 atoms, and the valence electrons relaxed (ΔSCF)", "program": "dft", "known_error": "In our tests without moments, this calculation in HSE06 put 15 measured lines of elements past Ti too low by 0.4 to 2.8 eV, so only differences between one element's crystals should be set against measurements."}, "notes": ["The hole leaves the supercell charged. The DFT code adds 0.25 eV for its periodic images, with the electrons' permittivity of 9.0 that it gives in r²SCAN.", "Counted from the valence band's top, an energy tells as much of that top as of the atom's charge, and a spectrum that is counted from the Fermi level would lie higher.", "The energies are the calculation's own, with no measured line to set their scale. In the supercell, the DFT code's search for a lower state of the electrons was off. Satellites, vibrations and surfaces are left out.", "The remaining notes are on the crystal's structure and ground state.", "The gap in r²SCAN is typically 20 to 30% too narrow, by our tests."], "values": {"binding_energy_from_the_valence_band_top_eV": 440.99, "counted_from": "the valence band's top"}, "structure": {"cell": {"a": 5.78}, "sites": [["In", "1a", 0, 0, 0], ["Al", "3c", 0, 0.5, 0.5], ["As", "4e", 0.2606, 0.2606, 0.2606]], "relaxed_in": "r²SCAN", "starting_structure": "an ordered model of a disordered alloy, made by putting other elements into a structure from the Materials Project or the Crystallography Open Database and relaxing it with the learned potential PET-OMat"}, "ground_state": {"method": "r²SCAN", "program": "dft", "energy_above_hull_meV_per_atom": 11, "magnetic_order": "none"}, "notes_on_the_results": {"notes": ["The same calculation in plain r²SCAN gives 443.57 eV. Part of that difference is the core's own, and alike in all of the element's crystals."]}, "run_times": {"this_property": ["HSE06 single point (8 atoms, 32 k-points): 7 s on 16 vCPUs (AMD EPYC).", "r²SCAN DFPT permittivity and Born charges with their ground state (8 atoms, 5×5×5 k-mesh, 5×5×5 k-mesh for the density and further k-points of its own for the field's response): 25 s on 4 vCPUs (AMD EPYC).", "pydefect, image-charge correction: 1 s on 4 vCPUs (AMD EPYC).", "HSE06 ΔSCF core-level binding energy from a ground state and a spin-polarised core-hole run (32 atoms, 2×2×2 k-mesh): 4.9 min on 16 vCPUs (AMD EPYC).", "r²SCAN single point (8 atoms, 32 k-points): 5 s on 4 vCPUs (AMD EPYC).", "r²SCAN ΔSCF core-level binding energy from a ground state and a spin-polarised core-hole run (32 atoms, 2×2×2 k-mesh): 20 s on 16 vCPUs (AMD EPYC).", "Together these used 87 vCPU-minutes."]}}